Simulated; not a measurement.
{"formula": "La2RuIr3Ge4", "space_group": "P-4m2", "property": "Bader charges", "method": {"name": "r²SCAN, with Bader's analysis of the density", "program": "our DFT code", "known_error": "In our tests on over 100 crystals, our DFT code's and VASP's mean charges of an element differed by 0.01 e in the median, and by about 0.3 e at most, in perchlorates, where our DFT code's match a calculation with all the electrons."}, "notes": ["Sites are numbered by element in the order of the structure's list, and are given only where an element's atoms differ by 0.05 e or more.", "A Bader charge is not an oxidation state: in a salt it's usually smaller, and in an alloy it also counts how the atoms share the space.", "Our own script averages the atoms' charges, and gives any maximum of the density on a bond between two like atoms of a non-metal or metalloid to those atoms.", "Electrons between the atoms, as in an electride, count as an atom's unless the density has a maximum there.", "The values leave out spin–orbit coupling."], "structure": {"cell": {"a": 4.336, "c": 9.945}, "sites": [["La", "2g", 0, 0.5, 0.2511], ["Ru", "1a", 0, 0, 0], ["Ir", "1b", 0.5, 0.5, 0], ["Ir", "2g", 0, 0.5, 0.6257], ["Ge", "1c", 0.5, 0.5, 0.5], ["Ge", "1d", 0, 0, 0.5], ["Ge", "2g", 0, 0.5, 0.8761]], "relaxed_in": "r²SCAN", "starting_structure": "a calculated one from the Alexandria database"}, "values": {"mean_charges_e": {"La": 1.64, "Ru": -0.47, "Ir": -1.21, "Ge": 0.21}, "charges_of_unlike_sites_e": {"Ir1": -1.03, "Ir2": -1.3, "Ge1": 0.27, "Ge2": 0.27, "Ge3": 0.14}, "mean_basin_volumes_Å3": {"La": 20.3, "Ru": 18.8, "Ir": 22.6, "Ge": 15.0}}, "ground_state": {"method": "r²SCAN", "program": "our DFT code", "energy_above_hull_meV_per_atom": 14, "magnetic_order": "none"}, "run_times": {"this_property": ["Our DFT code, r²SCAN single point with Bader charges (10 atoms, 486 k-points): 57 s on 4 vCPUs (AMD EPYC)."]}}